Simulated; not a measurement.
{"step": "H2O2* + Cl* → OOH* + HCl*", "covered_by": "Cl*, 10 in the cell, or 8.9 a nm²", "face": "Mo(110)", "about": "Part of a network of reactions for the thermal atomic layer deposition of Mo on itself. The slab was cut from the crystal at rev-vdW-DF2's lattice (a = 3.149 Å), and is 6.7 Å thick, with its lowest 50% of atoms held. In rev-vdW-DF2's tests of this slab with Cl, CO and an adatom, a finer k-mesh than the energies' moved an energy of adsorption by up to 0.03 eV (1.5%), a wider cell (where the site was the same) by 0.02 eV (0.8%), and more held layers by 0.02 eV (0.9%), where the percentages are of those energies' mean size. ", "method": "Plane-wave PAW DFT in our DFT code. rev-vdW-DF2 made the structures and vibrations, from starts that learned potentials proposed, and r²SCAN+rVV10, optB88-vdW and RPBE are single points on those structures. optB88-vdW is close kin to rev-vdW-DF2, so their agreement shows little. RPBE has no dispersion, so it binds large fragments too weakly, to the slab and to each other. A star marks what is adsorbed. Energies are electronic, with no zero-point energy unless they say so. PET-MAD ran with D3 dispersion. The slab is Mo64, with its lowest 32 atoms held, in a cell of 1.12 nm² by 25 Å, with a dipole correction. Its k-mesh is 2×2 shifted for structures and 3×3 for energies, which are extrapolated from a Gaussian smearing of 0.2 eV. Each energy had a search for lower electronic states. rev-vdW-DF2's also tested for a magnet, and the other methods have spin only where it found one. In a bond or a structure the slab's atoms are marked (s) and the layer's (l), and z is from the slab's highest atom under the layer alone. Atoms count as bonded within 1.22 times the sum of their covalent radii plus 0.1 Å, and hollows of different stacking aren't told apart. Wavenumbers are with the slab held still, so by the reduced mass the stretch of a bond to one of its atoms is too low, by up to about half where that atom is much the lighter. The layer is held still too, so the stretch of a heavy atom's bond to one of its light atoms can be several times too low. The layer's copies are spectators, and whatever the equation names is added to them. Every structure has that same count, which stay whole on the slab but are arranged anew, and its energy is taken against the layer alone, as its own search arranged it, which needn't be the lowest way. What is added can squeeze the spectators into the rest of a small cell, which can cost more than on a wide face at this coverage. Only a metal atom that is added, bare or in a complex, may bond to spectators, and not if one of its ligands is their like. Any other bond to one counts as another species, and so as another step. Whether such a layer would form, or last at a process's temperature, isn't tested here. Each reactant and product is at its lowest found, in a cell of its own with the whole layer.", "the_layer_alone_in_rev-vdW-DF2": {"copies_by_their_bonds": {"Cl to 3 Mo": 10}}, "search": "The learned potential PET-MAD began 18 scans and 40 guesses with the bonds half made, tried tops in 80 further arrangements of the spectators, and refined the lowest. DFT tried 2 of its lowest paths, and a lower one may exist. Moves between sites, of the spectators too, are taken to be faster than the step.", "known_errors": ["Against 15 barriers of small molecules on Ru, Rh, Ir and NiAl, derived from measurements (three are those of functionals that match molecular beams, one of them RPBE), the mean absolute error was 0.41 eV (46% of the mean size) in rev-vdW-DF2, 0.50 (55%) in r²SCAN+rVV10, 0.35 (39%) in optB88-vdW and 0.16 (18%) in RPBE. On average rev-vdW-DF2 put the 7 from the gas 0.56 eV (77%) too low, the 5 splittings on the surface 0.29 eV (31%) too low and the 3 recombinations 0.28 eV (22%) too high. In rev-vdW-DF2, 29 differences between them of over 0.2 eV (0.87 on average) were 58% off, and 86% had the right sign. So rev-vdW-DF2 missed our pass mark (0.2 eV and 25%, with differences under 50% off and 85% right in sign). RPBE met it. Trends between faces are barely tested. No measured case had a halogen, a precursor or a large ligand, or was on Mo or a silicide.", "That check is of clean faces. Among spectators only two values were checked, water's binding among O on Ru and CO's barrier to burning among O on Rh (with 0.44 of a layer, against the measured 0.5), and the mean absolute error was 0.18 eV (20% of the mean size) in rev-vdW-DF2, 0.33 (37%) in r²SCAN+rVV10, 0.18 (21%) in optB88-vdW and 0.27 (30%) in RPBE. These are too few for a pass.", "A lower arrangement may exist. A fragment that is no step's reactant has seldom had such a start.", "Of 161 random states and tops on covered faces, a search twice as long from another seed found one lower by over 0.1 eV for 29 (18%), by 1.12 eV at most, and only a higher one for 25. It found one for 1 of the 2 that had none.", "In 14 random cases with no spin in the narrower cells, VASP's r²SCAN+rVV10 gave the saddles' heights over their two ends within 0.008 eV of this program's on average (1.0% of their mean size), and 0.04 eV at worst."], "outcome": "The top is a saddle that was converged on DFT's forces, with a negative curvature along its mode. DFT relaxations from its two sides gave the structures before and after it. Those could stop at 0.05 eV/Å, so either may be a shelf and no true minimum.", "top_above_the_reactants_eV": {"covered": {"rev-vdW-DF2": 0.6, "r²SCAN+rVV10": 0.67, "optB88-vdW": 0.59, "RPBE": 0.99, "range": "0.40 eV, 56% of their mean size (0.08 eV without RPBE)"}}, "rates": {"about": "By transition-state theory, at kT/h over the highest in free energy of the top and the two sides, with no tunnelling, diffusion or count of equivalent paths. Where two fragments meet, a constant is per site, and is to be multiplied by both coverages. The adsorbate's atoms vibrate harmonically on a rigid slab, with imaginary modes and those under 50 cm⁻¹ raised to that, which understates the entropy of what is loosely bound. They leave out the layer's own vibrations and the entropy of its arrangements. The products apart have no energy here, so no rise to them is counted.", "°C": [200, 300, 400], "forward": {"rev-vdW-DF2_zero_point_change_to_the_top_eV": -0.07, "rev-vdW-DF2_prefactor_over_the_top_at_300_°C_per_s": "4.6e+10", "log10_rate_constant_per_s": {"rev-vdW-DF2": [5.1, 6.1, 6.7], "r²SCAN+rVV10": [4.3, 5.4, 6.1], "optB88-vdW": [5.2, 6.1, 6.8], "RPBE": [1.0, 2.6, 3.8], "range": [4.2, 3.5, 3.0], "range_without_RPBE": [0.9, 0.7, 0.7]}}}, "in_rev-vdW-DF2": {"apart": {"H2O2*": "it lies clear of the slab", "Cl*": "Cl to 3 Mo", "HCl*": "it lies clear of the slab"}, "along_the_path": {"before": {"eV_against_the_top_on_the_structures_mesh": -0.08, "parting_O1–H2_Å": 1.03, "forming_H2–Cl5_Å": 1.8, "bonded": "O to 1 Mo; Cl to 1 Mo"}, "top": {"eV_against_the_top_on_the_structures_mesh": 0.0, "parting_O1–H2_Å": 1.09, "forming_H2–Cl5_Å": 1.67, "bonded": "O to 1 Mo"}, "after": {"eV_against_the_top_on_the_structures_mesh": -0.42, "parting_O1–H2_Å": 1.57, "forming_H2–Cl5_Å": 1.35, "bonded": "O to 1 Mo"}}, "at_the_top": {"bonds_to_the_slab_Å": {"O1–Mo(s)": [2.08]}, "own_bonds_Å": {"O1–H2": 1.09, "O1–O3": 1.48, "O3–H4": 0.98, "H2–Cl5": 1.67}, "bader_charge_e": -0.7, "bader_charges_e": {"O1": -0.67, "H2": 0.56, "O3": -0.55, "H4": 0.55, "Cl5": -0.59}, "work_function_eV": {"the_layer_alone": 4.63, "with_it": 4.95}, "wavenumbers_cm-1": "31 71 103 111 179 196 216 246 447 647 798 1207 1291 1858 3526", "to_the_nearest_spectators_Å": ["H4–Cl(l) 2.78", "O1–Cl(l) 2.86", "O1–Cl(l) 2.92"], "structure_Å": "O1 0.00 0.00 1.85; H2 -0.47 -0.77 2.46; O3 0.89 0.81 2.73; H4 0.32 1.60 2.86; Cl5 -1.39 -2.09 2.89; Mo(s) -0.06 -0.14 -0.22; Cl(l) -0.64 3.95 1.72; Cl(l) -2.47 1.44 1.63; Cl(l) 2.21 -1.89 1.63"}}, "notes": ["OOH* has no energy on this layer, as no state was found in which both stay whole, with no bond between them that would count as another species.", "HCl* is bound differently on the clean face (Cl to 1 Mo), so the two faces' values are of unlike states."], "doubts": ["Some of these results are doubtful; see the notes after them."], "notes_on_the_results": {"doubts": ["In rev-vdW-DF2 1 of 5 starts of H2O2* didn't stay as they were. The lowest of those became H2O* + O*, 3.04 eV below the given state, which may be short-lived.", "In rev-vdW-DF2 4 of 5 starts of HCl* on the clean face didn't stay as they were. The lowest of those became Cl* + H*, 2.54 eV below the given state, which may be short-lived.", "On a rigid slab the saddle has no imaginary mode, so its lowest one is left out of the rates."]}, "run_times": ["a search for a fragment's layers with the learned potential PET-MAD (80 atoms): 1,005 s on 16 vCPUs (AMD EPYC).", "anneals by molecular dynamics, and relaxations with a learned potential, and not DFT (74 atoms): 76 s on one shared H100.", "relaxations with a learned potential, and not DFT (74 atoms): 2 s on one shared H100.", "rev-vdW-DF2 relaxation of a slab in our DFT code, 5 runs (74 atoms): 46 to 83 s each on 16 vCPUs (AMD EPYC).", "rev-vdW-DF2 single point on a slab in our DFT code, with a search for lower electronic states, 4 runs (74 to 79 atoms): 24 to 992 s each on 16 vCPUs (AMD EPYC, Intel Xeon).", "a search for a fragment's poses with the learned potential PET-MAD (68 atoms): 184 s on 16 vCPUs (AMD EPYC).", "a search for a step's saddles with the learned potential PET-MAD, 2 runs (69 to 79 atoms): 1,131 to 1,996 s each on 16 vCPUs (AMD EPYC, Intel Xeon).", "a search for a fragment's poses among spectators with the learned potential PET-MAD (78 atoms): 428 s on 16 vCPUs (Intel Xeon).", "rev-vdW-DF2 search for a saddle and its ends in our DFT code, with the learned potential PET-MAD choosing the steps (79 atoms): 813 s on 16 vCPUs (Intel Xeon).", "r²SCAN+rVV10 single point on a slab in our DFT code, with a search for lower electronic states, 2 runs (74 to 79 atoms): 152 to 231 s each on 16 vCPUs (AMD EPYC).", "optB88-vdW single point on a slab in our DFT code, with a search for lower electronic states, 2 runs (74 to 79 atoms): 42 to 169 s each on 16 vCPUs (AMD EPYC, Intel Xeon).", "RPBE single point on a slab in our DFT code, with a search for lower electronic states, 2 runs (74 to 79 atoms): 41 to 64 s each on 16 vCPUs (AMD EPYC, Intel Xeon).", "rev-vdW-DF2 force constants of an adsorbate by finite differences in our DFT code (79 atoms): 1,068 s on 16 vCPUs (Intel Xeon)."]}